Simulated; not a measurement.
{"formula": "RbAg2ReCl8", "space_group": "P-1", "property": "magnetic ordering temperature, exchange couplings and magnons", "method": {"name": "r²SCAN linear response, with a classical Monte Carlo", "program": "The DFT code and UppASD 6.0.2"}, "notes": ["These values belong to the calculated collinear order, which may well not be the real one, and another order would have others.", "The spins are turned slightly, with all the electrons free to relax, and the energy is mapped on E = −Σ J e·e over pairs of unit vectors, so a positive J favours parallel spins.", "The Curie–Weiss temperature is much rougher than an ordering temperature, and can have the wrong sign where couplings compete.", "A coupling's neighbours are the number of such pairs that an atom of its first site has, on average.", "An element's sites are numbered as they come in the structure.", "The values leave out spin–orbit coupling.", "The remaining notes are on the crystal's structure and ground state.", "Without a U, r²SCAN+rVV10 can turn an insulating oxide or halide with moments into a metal.", "The magnetic orders were compared without spin–orbit coupling, which is strong on Re, and can change which is lowest.", "r²SCAN+rVV10 can give a metal moments that are too large, or that the real one lacks, and can choose the wrong order."], "caution": "Some of these results are doubtful; see the notes after them.", "structure": {"cell": {"a": 6.386, "b": 6.283, "c": 7.761, "alpha": 76.17, "beta": 87.24, "gamma": 86.97}, "sites": [["Rb", "1a", 0, 0, 0], ["Ag", "2i", 0.5093, 0.5054, 0.231], ["Re", "1g", 0, 0.5, 0.5], ["Cl", "2i", 0.0134, 0.5471, 0.7897], ["Cl", "2i", 0.1785, 0.8231, 0.3959], ["Cl", "2i", 0.3214, 0.294, 0.5394], ["Cl", "2i", 0.4875, 0.2141, 0.0635]], "relaxed_in": "r²SCAN+rVV10", "starting_structure": "a calculated one from the Alexandria database"}, "values": {"curie_temperature_K": 99, "mean_field_temperature_K": 127, "curie_weiss_temperature_K": 127, "model_keeps_the_order": true, "magnon_bandwidth_meV": 53, "spin_wave_stiffness_meV_Å2": 328, "exchange_stiffness_pJ_per_m": 0.87, "mean_spins_with_what_they_induce_μB": {"Re": 2.0}, "chief_couplings": [{"pair": "Re–Re", "distance_Å": 6.28, "neighbours": 2, "J_meV": 3.33}, {"pair": "Re–Re", "distance_Å": 6.39, "neighbours": 2, "J_meV": 6.98}, {"pair": "Re–Re", "distance_Å": 7.76, "neighbours": 2, "J_meV": 0.85}, {"pair": "Re–Re", "distance_Å": 8.74, "neighbours": 2, "J_meV": 0.53}, {"pair": "Re–Re", "distance_Å": 9.81, "neighbours": 2, "J_meV": 0.66}, {"pair": "Re–Re", "distance_Å": 11.09, "neighbours": 2, "J_meV": 1.18}, {"pair": "Re–Re", "distance_Å": 12.44, "neighbours": 2, "J_meV": 1.13}]}, "ground_state": {"method": "r²SCAN+rVV10", "program": "dft", "energy_above_hull_meV_per_atom": 53, "magnetic_order": "ferromagnetic"}, "notes_on_the_results": {"notes": ["An oxide or a halide without a gap is often a false metal, whose couplings can be far from the real crystal's.", "In this calculation it is a metal. The moments on Ag (0.12 μB), Cl1 (0.11 μB), Cl2 (0.12 μB) and Cl4 (0.17 μB) count as induced, and not as spins. Induced moments are by Hirshfeld's partitioning.", "All of one atom's couplings add up to: Re +32.7 meV. The model fades them out between 12 and 24 Å, and each sum is of the faded ones, though the chief couplings are given whole.", "In the model this order is stable against every small turn, so no spiral, canting or other order lies lower.", "The magnons are from linear spin-wave theory without anisotropy. Their stiffness is the geometric mean of three principal values that run from 190 to 520 meV Å². The higher magnons would be broadened by the electrons' spin flips.", "The response is on a k-mesh of 336 points, with a smearing of 0.1 eV.", "A metal's distant couplings converge slowly. In our test on 142 metals of up to 16 atoms, by the force theorem, a k-mesh 1.5 times as fine, with the couplings faded out by 36 Å, changed the mean-field temperature by a median 1%. It changed those stiffnesses and magnon speeds that we would give as values by a median 3%, and one in ten by over 14%, and it reversed the order's stability against small turns in 9 of the metals.", "The remaining notes are on the crystal's structure and ground state.", "The crystal's relaxation moved far from the starting structure.", "The ground state's Fermi level lies about 0.4 eV below a gap of about 0.9 eV, with 1 hole between them for every 12 atoms."]}, "run_times": {"this_property": ["r²SCAN single point (12 atoms, 54 k-points, spin-polarised, light settings): 10 s on 16 vCPUs (Intel Xeon).", "r²SCAN single point with exchange couplings (12 atoms, 336 k-points, spin-polarised): 11 min on 16 vCPUs (Intel Xeon).", "UppASD, classical Heisenberg Monte Carlo temperature scan with the model's ground state and spin waves (1 spin and 95 couplings per cell, supercells of some thousands of spins): 1.8 min on 2 vCPUs (AMD EPYC).", "Together these used 2.9 vCPU-hours."]}}